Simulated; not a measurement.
{"formula": "Zr6IrZn", "space_group": "R-3", "property": "plasma frequency and Fermi velocity", "method": {"name": "r²SCAN", "program": "The DFT code and BoltzTraP2 26.3.1", "known_error": "In our tests on 28 metals, its plasma frequencies missed the measured ones by 13% in the median and were mostly too high, most of all in the magnets Fe and FeSn, at 1.7 and 2.6 times the measured."}, "notes": ["BoltzTraP2 interpolated the bands from 586 irreducible k-points. The sums over the Fermi surface are at 300 K, without spin–orbit coupling. The plasma frequency is Drude's, unscreened. All electrons are taken to have one mean free path λ, which isn't calculated. Correlations that make electrons heavier are left out."], "structure": {"cell": {"a": 7.982, "c": 8.902}, "sites": [["Zr", "18f", 0.0072, 0.2406, 0.235], ["Ir", "3a", 0, 0, 0], ["Zn", "3b", 0, 0, 0.5]], "relaxed_in": "r²SCAN", "starting_structure": "a calculated one from the Alexandria database"}, "values": {"plasma_frequency_eV": 3.2, "rms_fermi_velocity_1e5_m_per_s": 2.75, "resistivity_times_mean_free_path_1e-16_ohm_m2": 14.7, "lowest_plasma_frequency_eV": 3.17, "highest_plasma_frequency_eV": 3.25, "resistivity_times_mean_free_path_along_best_axis_1e-16_ohm_m2": 14.3, "resistivity_times_mean_free_path_along_worst_axis_1e-16_ohm_m2": 14.9}, "ground_state": {"method": "r²SCAN", "program": "dft", "energy_above_hull_meV_per_atom": 80, "magnetic_order": "none"}, "notes_on_the_results": {"notes": ["The plasma frequency is 3.17 eV in the ab plane and 3.25 along c, with a root mean square of 3.20. On their own k-mesh, these sums have 1.05 states per eV and atom at the Fermi level.", "The resistivity times λ is 14.9 × 10⁻¹⁶ Ω m² in the ab plane and 14.3 along c, with a harmonic mean of 14.7."]}, "run_times": {"this_property": ["r²SCAN single point with band energies (8 atoms, 275 k-points, bands at 78 k-points): 20 s on 4 vCPUs (AMD EPYC).", "r²SCAN single point with band energies, 4 runs (8 atoms, 275 k-points): from 13 s (bands at 250 k-points) to 21 s (bands at 586 k-points) on 16 vCPUs (AMD EPYC), summing to 63 s.", "BoltzTraP2, band interpolation and Boltzmann transport, 3 runs (8 atoms, 7 bands): from 3 s (78 irreducible k-points) to 4 s (586 irreducible k-points) on 4 vCPUs (AMD EPYC), summing to 11 s.", "Together these used 19 vCPU-minutes."]}}